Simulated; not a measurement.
{"formula": "TaMn3", "space_group": "P3m1", "property": "Bader charges", "method": {"name": "r²SCAN, with Bader's analysis of the density", "program": "our DFT code", "known_error": "In our tests on over 100 crystals, our DFT code's and VASP's mean charges of an element differed by 0.01 e in the median, and by about 0.3 e at most, in perchlorates, where our DFT code's match a calculation with all the electrons."}, "notes": ["Sites are numbered by element in the order of the structure's list, and are given only where an element's atoms differ by 0.05 e or more.", "A Bader charge is not an oxidation state: in a salt it's usually smaller, and in an alloy it also counts how the atoms share the space.", "Our own script averages the atoms' charges, and gives any maximum of the density on a bond between two like atoms of a non-metal or metalloid to those atoms.", "Electrons between the atoms, as in an electride, count as an atom's unless the density has a maximum there.", "The values leave out spin–orbit coupling.", "The remaining notes are on the crystal's structure and ground state.", "r²SCAN can give a metal moments that are too large, or that the real one lacks, and can choose the wrong order.", "r²SCAN's large moments on Mn made several metals' volumes over 5% too large in our tests."], "caution": "The crystal's structure or ground state is in some doubt; see the notes after the results.", "structure": {"cell": {"a": 4.95, "c": 7.933}, "sites": [["Ta", "1a", 0, 0, 0], ["Ta", "1a", 0, 0, 0.3623], ["Ta", "1b", "1/3", "2/3", 0.5069], ["Mn", "1b", "1/3", "2/3", 0.8663], ["Mn", "1c", "2/3", "1/3", 0.4319], ["Mn", "1c", "2/3", "1/3", 0.9317], ["Mn", "3d", 0.4948, 0.5052, 0.1815], ["Mn", "3d", 0.839, 0.161, 0.6842]], "relaxed_in": "r²SCAN", "starting_structure": "a calculated one, made by putting other elements into a structure from the Materials Project or the Crystallography Open Database and relaxing it with the learned potential PET-OMat"}, "values": {"mean_charges_e": {"Ta": 0.62, "Mn": -0.21}, "charges_of_unlike_sites_e": {"Mn1": 0.33, "Mn2": -0.32, "Mn3": -0.31, "Mn4": -0.25, "Mn5": -0.27}, "mean_basin_volumes_Å3": {"Ta": 16.4, "Mn": 13.2}}, "ground_state": {"method": "r²SCAN", "program": "our DFT code", "energy_above_hull_meV_per_atom": 27, "magnetic_order": "antiferromagnetic"}, "notes_on_the_results": {"notes": ["The remaining notes are on the crystal's structure and ground state.", "In its magnetic order, a distortion strains the crystal by up to 1.5% and shifts atoms by up to 0.09 Å, which is averaged out in the structure that is given."]}, "run_times": {"this_property": ["Our DFT code, r²SCAN single point with Bader charges (24 atoms, 280 k-points, spin-polarised): 3.3 min on 16 vCPUs (AMD EPYC)."]}}